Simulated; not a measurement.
{"formula": "SrTaAsO6", "space_group": "P312", "property": "lattice thermal conductivity", "of": {"temperature_K": 300}, "method": {"name": "the phonons' Boltzmann equation with three-phonon, four-phonon and isotope scattering, and wave-like tunnelling between branches, on forces from r²SCAN", "program": "The DFT code, phono3py 4.13 and FourPhonon 1.3, with our own scripts for the force constants", "known_error": "In our test of r²SCAN near 300 K on 44 crystals that are bonded in three dimensions, it lay typically 13% above single crystals' measured values and 50% above polycrystals', and one in ten was off by a factor of 2."}, "notes": ["The crystal is taken as perfectly ordered, and any mixing of its elements on one kind of site, as in a solid solution, would usually lower the conductivity, and greatly if their masses differ widely.", "The conductivity is a mean over directions, for the perfect lattice as it is at 0 K, whether or not that survives to this temperature.", "The force constants were fitted to the forces in 158 randomly displaced supercells, with Born charges found by perturbation theory with r²SCAN.", "The strongest bonds set the cubic forces' share, which says little of a loosely held atom.", "The carriers' medians are weighted by the heat that each mode carries, and that of the free path needn't be the product of the other two. These medians follow whichever modes still carry the heat, so more scattering can raise them.", "Branches are counted from the lowest at each wavevector.", "The phonons' mesh has 1,089 wavevectors, and a listed mode's share of the heat is that of all its equivalent wavevectors together. The modes nearest Γ also stand for the longer waves that the mesh misses, so their shares, and those of the lowest frequencies, depend on the mesh.", "Tunnelling between branches is in the conductivity, and is left out of the shares of the heat and of the medians.", "Wavevectors q are in the reciprocal axes of the conventional cell.", "The values leave out spin–orbit coupling.", "The remaining notes are on the crystal's structure and ground state.", "In a wide-gap oxide of Ti, V, Nb, Ta, Mo or W, the gap in r²SCAN is typically 0 to 15% below the measured edge of absorption, by our tests."], "values": {"conductivity_W_per_m_K": 5.2, "conductivity_by_axis_W_per_m_K": {"a": 6.2, "b": 6.2, "c": 3.2}, "isotopically_pure_conductivity_W_per_m_K": 5.2, "conductivity_in_100_nm_grains_W_per_m_K": 3.7, "conductivity_by_axis_within_one_100_nm_grain_W_per_m_K": {"a": 4.4, "b": 4.4, "c": 2.2}, "frequency_below_which_heat_is_carried_in_100_nm_grains_cm-1": {"50%": 70, "90%": 173}, "percent_of_heat_by_the_lowest_three_branches_in_100_nm_grains": 74, "lattice_thermal_diffusivity_mm2_per_s": 2.3, "isochoric_heat_capacity_MJ_per_m3_K": 2.26, "heat_carriers": {"median_free_path_nm": 24, "median_speed_km_per_s": 2.6, "median_lifetime_ps": 9.2, "percent_of_heat_capacity_that_carries_half_the_heat": 1.4}, "frequency_below_which_heat_is_carried_cm-1": {"50%": 59, "90%": 141}, "percent_of_heat_by_frequency_cm-1": {"0 to 25": 4, "25 to 50": 35, "50 to 75": 28, "75 to 100": 15, "100 to 125": 6, "125 to 150": 3, "150 to 175": 3, "175 to 200": 1, "200 to 225": 1, "over 225": 5}, "percent_of_heat_by_branch": {"1": 20, "2": 31, "3": 29, "4": 5, "5": 2, "6": 2, "7 to 27": 10}, "modes_that_carry_the_most_heat": [{"branch": 3, "at": "q = (1/11, 0, 0)", "equivalent_wavevectors": 6, "frequency_cm-1": 44, "speed_km_per_s": 6.4, "lifetime_ps": 39, "percent_of_heat": 10.4}, {"branch": 3, "at": "q = (1/11, 0, 1/9)", "equivalent_wavevectors": 12, "frequency_cm-1": 52, "speed_km_per_s": 5.7, "lifetime_ps": 12, "percent_of_heat": 4.6}, {"branch": 2, "at": "q = (1/11, 0, 1/9)", "equivalent_wavevectors": 12, "frequency_cm-1": 29, "speed_km_per_s": 2.9, "lifetime_ps": 45, "percent_of_heat": 4.4}, {"branch": 1, "at": "q = (1/11, 0, 1/9)", "equivalent_wavevectors": 12, "frequency_cm-1": 27, "speed_km_per_s": 3.4, "lifetime_ps": 24, "percent_of_heat": 3.3}, {"branch": 3, "at": "q = (0, 0, 1/9)", "equivalent_wavevectors": 2, "frequency_cm-1": 30, "speed_km_per_s": 4.2, "lifetime_ps": 55, "percent_of_heat": 2.4}, {"branch": 3, "at": "q = (1/11, 1/11, 0)", "equivalent_wavevectors": 6, "frequency_cm-1": 75, "speed_km_per_s": 5.6, "lifetime_ps": 12, "percent_of_heat": 1.9}, {"branch": 2, "at": "q = (1/11, 0, 0)", "equivalent_wavevectors": 6, "frequency_cm-1": 24, "speed_km_per_s": 3.5, "lifetime_ps": 23, "percent_of_heat": 1.8}, {"branch": 1, "at": "q = (1/11, 0, 0)", "equivalent_wavevectors": 6, "frequency_cm-1": 16, "speed_km_per_s": 2.2, "lifetime_ps": 46, "percent_of_heat": 1.5}], "heat_capacity_weighted_anharmonic_linewidth_percent_of_frequency": 1.9, "cubic_forces_at_classical_thermal_displacements_percent_of_harmonic": 13, "four_phonon_percent_of_heat_carrying_phonons_scattering": 6, "tunnelling_percent_of_conductivity": 4}, "structure": {"cell": {"a": 5.128, "c": 5.345}, "sites": [["Sr", "1a", 0, 0, 0], ["Ta", "1d", "1/3", "2/3", 0.5], ["As", "1f", "2/3", "1/3", 0.5], ["O", "6l", 0.3939, 0.0208, 0.3023]], "relaxed_in": "r²SCAN", "starting_structure": "a calculated one from the Alexandria database"}, "ground_state": {"method": "r²SCAN", "program": "dft", "energy_above_hull_meV_per_atom": 71, "magnetic_order": "none"}, "notes_on_the_results": {"notes": ["The conductivity would be 6% higher without four-phonon scattering, and unchanged in the relaxation-time approximation.", "Our own correction for the longest sound waves, which phono3py's mesh samples poorly, gives 12% of the conductivity.", "The grains' walls are taken to scatter every phonon. The conductivity in grains includes 0.20 W/(m K) of tunnelling, which was calculated again with the walls' scattering added to the modes' widths. The values by axis within one grain include tunnelling.", "Tunnelling isn't calculated again for the mean values without four-phonon scattering and with one isotope of each element, but is held at 0.20 W/(m K).", "By the fitted force constants, the lowest optical mode at Γ is 84 cm⁻¹, moving the atoms mostly along c, with 43% of its kinetic energy on As, 36% on Ta and 20% on O; and the lowest mode of the waves that double the cell, at L, is 33 cm⁻¹, with 46% of its kinetic energy on Ta, 38% on Sr and 12% on O. Under 40 cm⁻¹ the fit can be off by tens of cm⁻¹, and can hide a weak instability. A mode can be low because its atoms are heavy, so these shares needn't show which atom is held most loosely.", "A separate calculation of its harmonic spectrum, by frozen waves, found no imaginary mode at its own wavevectors."]}, "run_times": {"this_property": ["Drawing of randomly displaced supercells: 1 s on 4 vCPUs (Intel Xeon).", "r²SCAN single point, 160 runs: from 8 s (27 atoms, 9 k-points) to 25 s (45 atoms, 2×2×2 k-mesh) on 4 vCPUs (AMD EPYC), summing to 41 min.", "r²SCAN single point, 2 runs (45 atoms, 12 k-points): 6 to 9 s each on 16 vCPUs (AMD EPYC).", "r²SCAN DFPT permittivity and Born charges with their ground state (9 atoms, 81 k-points, further k-points of its own for the field's response): 21 s on 4 vCPUs (AMD EPYC).", "phono3py and FourPhonon, phonon Boltzmann transport with three-phonon scattering and randomly sampled four-phonon processes, after a fit of force constants to given forces (9 atoms, 1,089 three-phonon q-points): 4.2 min on 16 vCPUs (AMD EPYC).", "Together these used 4.0 vCPU-hours."]}}